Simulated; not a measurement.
{"material": "amorphous SiO₂/largely crystalline HfO₂ with an oxide layer of 50% Ce and 50% Gd", "family": "dipole layers between amorphous silica and largely crystalline hafnia", "design": {"dopant": "Ce", "codopant": "Gd", "share": 50}, "added_cations_1e14_per_cm2": {"Ce": 3.63, "Gd": 3.63}, "method": "Learned potentials made this structure. NEP89 quenched the two films, and PET-MAD relaxed them, and then, with every mass set to 25 u, melted the middle of the stack at 5000 K, held it at 3200 K for 4.5 ps, cooled it to 1400 K in 9 ps and then to 100 K, and relaxed it. r²SCAN in VASP at 420 eV (PAW, Γ point, dipole correction) then relaxed it for up to 12 steps, towards 0.12 eV/Å. Atoms tagged 0 stayed where the potentials put them, and those tagged 2 moved as one body. A threshold shift is the vacuum step of a blank, which is the same stack with a layer of HfO₂, less this stack's. The learned potential is poor for open 4f shells, so it melted Y in place of Gd, and only the DFT relaxation tells the two apart. There Gd is trivalent, with its 4f electrons held in the core, so their levels are left out of the gap. Our DFT code has no PAW file of Eu, Gd or Yb with 4f in the core, so VASP calculated these cells. The undoped ones are our DFT code's.", "check_against_measurements": "This method missed its check: for six elements, differences between mean shifts were 0.32 V off, where 0.25 was allowed and predicting no change gives 0.44. That supports a large change's direction, and not its size. The other quantities are unchecked. No measured shift was compared for Ce. Measured with Gd alone, in other stacks: about −0.35 V from a cap of unknown dose, though +0.11 V without the gate's silicon overlayer (Caraveo-Frescas et al., Applied Physics Letters, 2012).", "limits": "There is no silicon channel, gate metal or fixed charge, and the layer was put at the interface by hand. The potentials have no explicit long-range electrostatics. PET-MAD's energies favour large dipoles more than r²SCAN's do, so it probably exaggerates differences between layers. The slab's free faces can set its gap. The melt's height is fixed by an assumed volume for each oxide, which the added thickness mostly repeats.", "note": "This is one small glass. Its step scatters from glass to glass by 0.6 to 1.2 V, depending on the layer, so only the mean of many is a prediction. A state's shares are of its weight inside VASP's PAW spheres, and another division would give other shares.", "zero_of_the_shifts": "The blank only adds HfO₂ to HfO₂, which should shift nothing, yet its vacuum step lies 0.26 ± 0.05 V from that of the stack with no layer, for an unknown cause. So the zero of these shifts is unsure by about that much, and those from the blank were mostly more negative than the measured ones.", "threshold_shift_of_all_cells_V": {"mean": -0.372, "standard_error": 0.061, "cells": 125, "mean_from_the_stack_with_no_layer": -0.116}, "r2SCAN": {"vacuum_step_hafnia_less_silica_eV": -1.612, "slab_gap_eV": 1.343, "highest_filled_state_shares": {"O": 0.95, "Si": 0.01, "Hf": 0.0, "Gd": 0.02, "Ce": 0.01}, "lowest_empty_state_shares": {"O": 0.01, "Si": 0.0, "Hf": 0.0, "Gd": 0.0, "Ce": 0.99}, "threshold_shift_V": 0.382, "largest_force_left_eV_per_angstrom": 1.151, "dopants": {"Ce": {"effective_coordination_number": 5.34, "oxygen_bond_angstrom": 2.255, "share_of_its_oxygens_on_Si": 0.44, "share_of_its_oxygens_on_Hf": 0.56}, "Gd": {"effective_coordination_number": 4.55, "oxygen_bond_angstrom": 2.243, "share_of_its_oxygens_on_Si": 0.44, "share_of_its_oxygens_on_Hf": 0.61}}, "Si_O_Si_bridges": 41, "oxygens_on_one_Si": 15, "O_O_bonds": 0}, "structure_from_the_learned_potentials": {"cell_angstrom": [10.5, 10.5, 30.0], "elements": "O Si O O Si Si O O O O O Si O Si O Si O O Si O O O O Si Si O Si O Si O Si O O O Si Si O O Si O O O Si O Si O Si Si Si O O O Si Si O O O Si O O O O O O O Si O O O O O O O O O Hf Hf O O O O O O O O Hf O O O O O O O Hf O O O O O O Hf Hf O O O O Hf O Hf Hf O O O Hf Hf O O O O Hf O O O Hf O Hf O O O Hf Hf Hf O Hf O Hf O Hf Hf Hf Hf O O Hf O O Gd O Ce O O Gd O O O O O Ce O O Gd Ce Ce Gd O O", "tags": "1000001100100110001011011011110010101011100100010011000011100010000010102122111222221221122212122111122111111221111212211121222222222211112211111111111111111111111111", "positions_angstrom": [[8.476, 9.339, 9.936], [5.124, 1.172, 6.494], [5.323, 3.706, 8.832], [8.865, 1.651, 6.196], [7.66, 2.62, 6.715], [10.136, 1.412, 7.166], [6.373, 5.156, 17.025], [3.184, 0.079, 11.026], [8.237, 4.099, 6.463], [4.528, 6.225, 8.838], [0.235, 0.012, 15.674], [8.641, 9.618, 8.323], [7.549, 8.554, 5.472], [3.002, 9.818, 12.476], [1.202, 5.09, 14.894], [0.167, 6.698, 8.858], [8.772, 8.165, 7.621], [3.753, 8.69, 9.298], [2.668, 9.82, 9.67], [9.89, 0.076, 8.045], [8.669, 3.199, 10.566], [2.546, 8.236, 12.455], [0.75, 8.021, 8.061], [1.139, 7.73, 11.388], [1.697, 0.003, 14.957], [2.434, 0.303, 8.357], [7.428, 8.315, 10.846], [6.935, 3.497, 12.499], [1.89, 4.649, 11.051], [3.223, 4.317, 10.184], [5.025, 7.752, 8.882], [9.002, 6.321, 5.653], [6.307, 1.831, 10.539], [10.246, 2.674, 8.195], [0.698, 4.136, 13.66], [6.013, 2.256, 9.028], [0.04, 2.719, 13.999], [3.163, 4.462, 7.434], [10.12, 2.761, 9.877], [1.86, 6.227, 11.402], [8.156, 1.151, 12.271], [3.552, 1.296, 6.113], [1.809, 5.321, 7.132], [4.629, 6.374, 15.345], [9.44, 5.14, 6.681], [1.423, 5.681, 8.685], [2.34, 0.419, 6.747], [3.7, 1.844, 15.992], [8.935, 7.883, 6.013], [7.305, 10.165, 7.599], [1.352, 9.085, 10.348], [9.916, 5.158, 13.297], [4.047, 4.688, 8.826], [1.264, 8.144, 6.512], [5.156, 1.198, 8.131], [0.493, 4.634, 6.412], [6.07, 8.294, 9.97], [7.524, 2.417, 11.493], [10.47, 1.314, 10.533], [9.471, 5.82, 8.159], [0.996, 1.225, 6.342], [10.416, 8.448, 5.608], [10.489, 8.364, 12.438], [2.024, 6.709, 6.266], [6.22, 2.295, 6.003], [6.49, 9.203, 6.551], [7.465, 2.416, 8.319], [5.609, 8.139, 7.406], [10.397, 7.098, 10.353], [2.268, 9.375, 6.225], [0.598, 3.942, 10.359], [5.518, 10.246, 5.816], [4.499, 5.039, 24.478], [7.612, 6.996, 19.885], [6.984, 10.288, 22.711], [8.459, 3.288, 24.097], [9.602, 6.001, 15.284], [5.41, 7.48, 17.904], [10.419, 8.486, 20.868], [1.734, 3.285, 22.712], [4.502, 8.537, 24.475], [6.981, 3.289, 22.715], [9.706, 3.297, 22.51], [4.502, 1.538, 24.475], [3.875, 4.272, 18.746], [5.869, 5.039, 23.005], [4.459, 10.29, 22.518], [8.837, 4.563, 19.44], [0.096, 6.984, 18.688], [1.734, 6.785, 22.714], [2.059, 1.533, 24.525], [9.754, 1.54, 24.464], [3.44, 1.755, 20.335], [0.62, 5.036, 22.997], [8.695, 1.68, 20.341], [7.313, 8.54, 24.526], [2.058, 5.033, 24.527], [5.919, 1.463, 20.822], [8.454, 9.928, 18.931], [3.148, 9.869, 19.114], [1.966, 1.305, 19.035], [0.624, 8.534, 22.995], [4.455, 6.79, 22.519], [5.54, 8.667, 20.864], [8.481, 7.204, 16.692], [0.371, 7.514, 15.629], [7.29, 1.131, 19.019], [0.655, 1.427, 20.866], [4.336, 4.995, 16.821], [0.624, 1.534, 22.994], [7.314, 1.537, 24.525], [0.983, 3.131, 18.922], [4.939, 0.826, 15.742], [9.468, 6.698, 20.33], [4.893, 3.291, 20.216], [2.059, 8.536, 24.525], [0.522, 10.421, 18.67], [6.983, 6.788, 22.715], [1.736, 10.286, 22.709], [10.084, 3.235, 20.356], [2.4, 1.459, 15.12], [9.153, 4.286, 16.268], [9.752, 5.041, 24.471], [7.854, 4.056, 17.813], [9.754, 8.537, 24.466], [8.46, 6.786, 24.099], [4.454, 3.294, 22.52], [9.707, 6.789, 22.51], [7.312, 5.038, 24.528], [3.204, 3.284, 24.104], [8.46, 10.287, 24.095], [5.871, 1.538, 23.004], [9.71, 10.289, 22.51], [3.206, 10.284, 24.101], [5.661, 10.477, 18.665], [6.57, 7.024, 15.992], [3.441, 6.776, 19.833], [5.573, 6.944, 19.889], [3.206, 6.784, 24.104], [5.872, 8.539, 23.003], [4.529, 10.408, 20.405], [5.67, 5.056, 20.819], [0.399, 5.109, 20.871], [9.847, 10.338, 20.315], [8.31, 2.093, 17.541], [7.79, 6.784, 10.965], [9.493, 1.899, 15.634], [2.639, 6.086, 17.039], [6.396, 10.429, 13.915], [6.327, 3.014, 18.814], [3.211, 1.466, 17.496], [7.963, 5.355, 12.434], [1.886, 3.992, 12.55], [7.913, 0.605, 14.981], [1.657, 10.442, 13.292], [4.059, 3.385, 15.788], [2.608, 9.275, 15.596], [4.436, 9.518, 17.139], [7.456, 9.088, 12.27], [7.708, 6.29, 14.421], [2.407, 7.012, 14.936], [9.864, 10.287, 11.884], [1.994, 5.705, 19.076], [10.036, 8.712, 17.277], [6.036, 8.896, 15.615], [4.393, 10.03, 13.246]]}, "structure_after_r2SCAN": {"cell_angstrom": [10.5, 10.5, 30.0], "elements": "O Si O O Si Si O O O O O Si O Si O Si O O Si O O O O Si Si O Si O Si O Si O O O Si Si O O Si O O O Si O Si O Si Si Si O O O Si Si O O O Si O O O O O O O Si O O O O O O O O O Hf Hf O O O O O O O O Hf O O O O O O O Hf O O O O O O Hf Hf O O O O Hf O Hf Hf O O O Hf Hf O O O O Hf O O O Hf O Hf O O O Hf Hf Hf O Hf O Hf O Hf Hf Hf Hf O O Hf O O Gd O Ce O O Gd O O O O O Ce O O Gd Ce Ce Gd O O", "tags": "1000001100100110001011011011110010101011100100010011000011100010000010102122111222221221122212122111122111111221111212211121222222222211112211111111111111111111111111", "positions_angstrom": [[8.517, 9.31, 9.922], [5.124, 1.172, 6.494], [5.323, 3.706, 8.832], [8.865, 1.651, 6.196], [7.66, 2.62, 6.715], [10.136, 1.412, 7.166], [7.303, 5.382, 17.033], [3.33, 0.109, 10.973], [8.237, 4.099, 6.463], [4.528, 6.225, 8.838], [1.15, 0.155, 15.823], [8.641, 9.618, 8.323], [7.549, 8.554, 5.472], [3.365, 9.762, 12.377], [1.954, 5.283, 14.743], [0.167, 6.698, 8.858], [8.772, 8.165, 7.621], [3.753, 8.69, 9.298], [2.701, 9.845, 9.665], [9.89, 0.076, 8.045], [8.734, 3.22, 10.506], [2.847, 8.202, 12.29], [0.75, 8.021, 8.061], [1.3, 7.721, 11.383], [2.547, 0.094, 14.997], [2.434, 0.303, 8.357], [7.516, 8.219, 10.752], [7.29, 3.574, 12.597], [1.984, 4.614, 11.035], [3.255, 4.267, 10.136], [5.025, 7.752, 8.882], [9.002, 6.321, 5.653], [6.249, 2.015, 10.592], [10.246, 2.674, 8.195], [1.325, 4.175, 13.716], [6.013, 2.256, 9.028], [0.792, 2.756, 14.209], [3.163, 4.462, 7.434], [10.19, 2.712, 9.885], [1.939, 6.19, 11.382], [8.101, 1.091, 12.0], [3.552, 1.296, 6.113], [1.809, 5.321, 7.132], [5.573, 6.504, 15.296], [9.44, 5.14, 6.681], [1.423, 5.681, 8.685], [2.34, 0.419, 6.747], [4.627, 1.952, 15.799], [8.935, 7.883, 6.013], [7.305, 10.165, 7.599], [1.398, 9.126, 10.387], [10.494, 5.081, 13.302], [4.047, 4.688, 8.826], [1.264, 8.144, 6.512], [5.156, 1.198, 8.131], [0.493, 4.634, 6.412], [6.098, 8.23, 9.986], [7.567, 2.505, 11.443], [10.473, 1.271, 10.594], [9.471, 5.82, 8.159], [0.996, 1.225, 6.342], [10.416, 8.448, 5.608], [10.74, 8.278, 12.552], [2.024, 6.709, 6.266], [6.22, 2.295, 6.003], [6.49, 9.203, 6.551], [7.465, 2.416, 8.319], [5.609, 8.139, 7.406], [10.475, 7.103, 10.379], [2.268, 9.375, 6.225], [0.658, 3.885, 10.436], [5.518, 10.246, 5.816], [5.687, 5.256, 24.344], [8.735, 7.136, 19.753], [8.171, 10.504, 22.577], [9.646, 3.505, 23.963], [10.413, 6.268, 15.108], [6.495, 7.826, 17.837], [11.517, 8.694, 20.708], [2.921, 3.501, 22.578], [5.689, 8.753, 24.341], [8.168, 3.506, 22.581], [10.894, 3.513, 22.376], [5.689, 1.754, 24.341], [4.907, 4.384, 18.644], [7.056, 5.256, 22.871], [5.647, 10.507, 22.384], [9.973, 4.743, 19.305], [1.193, 7.13, 18.584], [2.922, 7.001, 22.58], [3.247, 1.749, 24.391], [10.941, 1.757, 24.33], [4.584, 1.932, 20.204], [1.808, 5.252, 22.863], [9.838, 1.921, 20.178], [8.501, 8.756, 24.392], [3.246, 5.249, 24.393], [7.066, 1.664, 20.72], [9.55, 10.175, 18.825], [4.273, 10.023, 19.06], [3.066, 1.527, 18.946], [1.811, 8.751, 22.86], [5.643, 7.007, 22.385], [6.715, 8.89, 20.737], [9.368, 7.478, 16.536], [1.285, 7.697, 15.503], [8.359, 1.36, 18.941], [1.796, 1.65, 20.756], [5.299, 5.091, 16.706], [1.812, 1.751, 22.86], [8.502, 1.754, 24.391], [2.108, 3.333, 18.814], [5.891, 0.981, 15.457], [10.593, 6.891, 20.227], [5.983, 3.508, 20.122], [3.247, 8.753, 24.391], [1.676, 10.622, 18.622], [8.17, 7.004, 22.581], [2.924, 10.502, 22.575], [11.207, 3.452, 20.244], [3.323, 1.526, 14.961], [10.041, 4.678, 16.212], [10.94, 5.257, 24.337], [8.87, 4.3, 17.72], [10.942, 8.753, 24.332], [9.647, 7.003, 23.964], [5.642, 3.51, 22.386], [10.894, 7.006, 22.376], [8.5, 5.254, 24.394], [4.392, 3.5, 23.97], [9.648, 10.503, 23.961], [7.059, 1.754, 22.87], [10.897, 10.505, 22.376], [4.394, 10.501, 23.967], [6.737, 10.734, 18.528], [7.47, 7.21, 15.91], [4.628, 6.891, 19.657], [6.696, 7.162, 19.786], [4.393, 7.001, 23.97], [7.06, 8.755, 22.869], [5.684, 10.622, 20.299], [6.801, 5.266, 20.697], [1.538, 5.319, 20.754], [10.963, 10.566, 20.199], [9.17, 2.291, 17.322], [7.898, 6.697, 10.878], [10.073, 1.617, 15.414], [3.616, 6.166, 16.927], [6.86, 10.404, 13.642], [7.402, 3.231, 18.761], [4.236, 1.525, 17.325], [8.541, 5.353, 12.329], [2.307, 3.911, 12.464], [9.088, 0.134, 14.094], [2.212, 10.382, 13.406], [5.012, 3.492, 15.677], [3.497, 9.398, 15.646], [5.391, 9.692, 17.108], [7.635, 8.944, 12.212], [8.478, 6.473, 14.308], [3.271, 7.1, 14.804], [9.926, 10.216, 12.068], [3.058, 5.85, 18.969], [11.012, 8.847, 17.225], [6.812, 9.038, 15.439], [4.844, 9.846, 13.028]]}, "run_times": ["melt and quench of 2 cells with the learned potential PET-MAD, 64 runs (166 atoms): 2,301 to 6,951 s each on 4 vCPUs (AMD EPYC, Intel Xeon).", "r²SCAN relaxation in VASP, 128 runs (166 atoms): 1,410 to 22,341 s each on 16 vCPUs (AMD EPYC, Intel Xeon).", "HSE06 single point in VASP, 4 runs (166 atoms): 1,555 to 2,785 s each on 16 vCPUs (AMD EPYC, Intel Xeon)."]}